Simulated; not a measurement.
{"step": "SiIOCH3* → CH3O* + SiI*", "face": "HfSi(210)", "about": "Part of a network of reactions for the thermal atomic layer deposition of HfSi on itself. The slab was cut from the crystal at rev-vdW-DF2's lattice (a = 6.878, b = 3.778, c = 5.234 Å), and is 6.0 Å thick, with its lowest 42% of atoms held and Si outermost. In rev-vdW-DF2 it had the lowest surface energy of 39 endings of 9 low-index faces that aren't polar, each in its smallest cell, at chemical potentials midway between those of the film's equilibria with its two neighbouring solids. In rev-vdW-DF2's tests of this slab with Cl, CO and an adatom, a finer k-mesh than the energies' moved an energy of adsorption by up to 0.004 eV (0.2%), a wider cell (where the site was the same) by 0.009 eV (0.5%), and more held layers by 0.07 eV (4.1%), where the percentages are of those energies' mean size.", "method": "Plane-wave PAW DFT in our DFT code. rev-vdW-DF2 made the structures and vibrations, from starts that learned potentials proposed, and r²SCAN+rVV10, optB88-vdW and RPBE are single points on those structures. optB88-vdW is close kin to rev-vdW-DF2, so their agreement shows little, and RPBE has no dispersion, so it binds large fragments too weakly. A star marks what is adsorbed. Each fragment is alone in its cell on a clean face, where a film that grows is crowded and rough. Energies are electronic, with no zero-point energy unless they say so. The slab is Hf24Si24, with its lowest 20 atoms held, in a cell of 1.07 nm² by 22.5 Å, with a dipole correction. Its k-mesh is 2×2 shifted for structures and 3×3 for energies, which are extrapolated from a Gaussian smearing of 0.2 eV. Each energy had a search for lower electronic states. rev-vdW-DF2's also tested for a magnet, and the other methods have spin only where it found one. Wavenumbers are with the slab held still, so by the reduced mass the stretch of a bond to one of its atoms is too low, by up to about half where that atom is much the lighter. Reactants and products are each at their lowest found, and apart, from runs that aren't among those timed here. Atoms count as bonded within 1.22 times the sum of their covalent radii plus 0.1 Å, and hollows of different stacking aren't told apart.", "search": "The learned potential PET-MAD began 18 scans and 40 guesses with the bonds half made, and refined the lowest, which it also tried at 24 other places. Another learned potential climbed from 32 copies of the lowest tops. DFT tried 4 of the lowest paths, and a lower one may exist. Moves between sites and conformers are taken to be faster than the step. One calculator jumped between all these structures, which is the likely cause of any warning on its trajectory's energy.", "known_errors": ["Against 15 barriers of small molecules on Ru, Rh, Ir and NiAl, derived from measurements (three are those of functionals that match molecular beams, one of them RPBE), the mean absolute error was 0.41 eV (46% of the mean size) in rev-vdW-DF2, 0.50 (55%) in r²SCAN+rVV10, 0.35 (39%) in optB88-vdW and 0.16 (18%) in RPBE. On average rev-vdW-DF2 put the 7 from the gas 0.56 eV (77%) too low, the 5 splittings on the surface 0.29 eV (31%) too low and the 3 recombinations 0.28 eV (22%) too high. In rev-vdW-DF2, 29 differences between them of over 0.2 eV (0.87 on average) were 58% off, and 86% had the right sign. So rev-vdW-DF2 missed our pass mark (0.2 eV and 25%, with differences under 50% off and 85% right in sign). RPBE met it. Trends between faces are barely tested. No measured case had a halogen, a precursor or a large ligand, or was on Mo or a silicide.", "A random 162 steps were searched again on PET-MAD alone, about three times as hard and from another seed. In rev-vdW-DF2 its top was over 0.1 eV lower (about 14% of a typical barrier) in 24, and that much higher in 11. Only 10 of the lower ones were converged saddles that lead to the products, and those were at most 0.5 eV lower.", "As a test of the program alone, VASP made r²SCAN+rVV10 single points on the same structures for 1099 steps of smaller fragments without spin. Its barriers differed from our DFT code's by a mean 0.004 eV (0.6% of their mean size), and by at most 0.03."], "outcome": "The top is a saddle that was converged on DFT's forces, with a negative curvature along its mode. DFT relaxations from its two sides gave the structures before and after it. Those could stop at 0.05 eV/Å, so either may be a shelf and no true minimum.", "top_above_the_reactants_eV": {"rev-vdW-DF2": 0.56, "r²SCAN+rVV10": 0.71, "optB88-vdW": 0.54, "RPBE": 0.5, "range": "0.21 eV, 36% of their mean size (0.17 eV without RPBE)"}, "reaction_energy_eV": {"rev-vdW-DF2": 0.06, "r²SCAN+rVV10": 0.12, "optB88-vdW": 0.03, "RPBE": -0.21, "range": "0.33 eV, 314% of their mean size (0.09 eV without RPBE)", "signs": "differ, but only by RPBE's"}, "rates": {"about": "By transition-state theory, at kT/h over the highest in free energy of the top and the two sides, with no tunnelling, diffusion or count of equivalent paths. Where two fragments meet, a constant is per site, and is to be multiplied by both coverages. The adsorbate's atoms vibrate harmonically on a rigid slab, with imaginary modes and those under 50 cm⁻¹ raised to that, which understates the entropy of what is loosely bound.", "°C": [200, 300, 400], "forward": {"rev-vdW-DF2_zero_point_change_to_the_top_eV": -0.04, "rev-vdW-DF2_prefactor_over_the_top_at_300_°C_per_s": "1.6e+13", "log10_rate_constant_per_s": {"rev-vdW-DF2": [7.7, 8.7, 9.4], "r²SCAN+rVV10": [6.0, 7.3, 8.2], "optB88-vdW": [7.8, 8.8, 9.5], "RPBE": [8.2, 9.2, 9.8], "range": [2.2, 1.9, 1.6], "range_without_RPBE": [1.8, 1.5, 1.3]}}, "backward": {"rev-vdW-DF2_zero_point_change_to_the_top_eV": -0.02, "rev-vdW-DF2_prefactor_over_the_top_at_300_°C_per_s": "3.1e+12", "log10_rate_constant_per_s": {"rev-vdW-DF2": [7.4, 8.3, 9.0], "r²SCAN+rVV10": [6.4, 7.5, 8.3], "optB88-vdW": [7.2, 8.2, 8.8], "RPBE": [5.1, 6.4, 7.3], "range": [2.3, 1.9, 1.7], "range_without_RPBE": [1.0, 0.8, 0.7]}}}, "in_rev-vdW-DF2": {"apart": {"SiIOCH3*": "O to 1 Hf; Si to 2 Hf; I to 1 Hf", "CH3O*": "O to 1 Hf", "SiI*": "Si to 2 Hf and 1 Si; I to 1 Hf"}, "along_the_path": {"before": {"eV_against_the_top_on_the_structures_mesh": -0.54, "parting_O5–Si6_Å": 1.75, "bonded": "O to 1 Hf; Si to 2 Hf and 1 Si; I to 1 Hf"}, "top": {"eV_against_the_top_on_the_structures_mesh": 0.0, "parting_O5–Si6_Å": 2.58, "bonded": "O to 1 Hf; Si to 3 Hf; I to 1 Hf"}, "after": {"eV_against_the_top_on_the_structures_mesh": -0.51, "parting_O5–Si6_Å": 4.4, "bonded": "O to 1 Hf; Si to 2 Hf and 1 Si; I to 1 Hf"}}, "at_the_top": {"bonds_to_the_slab_Å": {"O5–Hf(s)": [1.97], "Si6–Hf(s)": [2.6, 3.26, 3.36], "I7–Hf(s)": [2.94]}, "own_bonds_Å": {"C1–H2": 1.1, "C1–H3": 1.1, "C1–H4": 1.1, "C1–O5": 1.41, "Si6–I7": 2.67}, "bader_charge_e": -0.88, "bader_charges_e": {"C1": 0.52, "H2": 0.01, "H3": 0.02, "H4": 0.01, "O5": -1.16, "Si6": 0.16, "I7": -0.44}, "work_function_eV": {"clean": 4.4, "with_it": 4.18}, "d_band_centre_of_the_bonded_atoms_when_clean_eV": 1.4, "largest_move_of_a_slab_atom_Å": 0.33, "wavenumbers_cm-1": "152i 30 54 61 87 89 97 124 154 194 285 396 1077 1128 1139 1416 1432 1435 2895 2962 2982", "structure_Å": "C1 0.00 0.00 3.07; H2 -0.63 -0.91 3.00; H3 -0.64 0.86 3.30; H4 0.74 -0.13 3.88; O5 0.66 0.23 1.84; Si6 2.76 -1.24 1.55; I7 2.09 -3.64 2.51; Hf(s) 0.58 0.53 -0.11; Hf(s) 3.59 -0.84 -0.88; Hf(s) 2.93 -4.05 -0.28"}}, "run_times": ["a search for a fragment's poses with the learned potential PET-MAD (55 atoms): 478 s on 16 vCPUs (Intel Xeon).", "a search for a step's saddles with the learned potential PET-MAD (55 atoms): 1,332 s on 16 vCPUs (Intel Xeon).", "rev-vdW-DF2 search for a saddle and its ends in our DFT code, with the learned potential PET-MAD choosing the steps, 2 runs (55 atoms): 798 to 901 s each on 16 vCPUs (AMD EPYC, Intel Xeon).", "rev-vdW-DF2 relaxation of a slab in our DFT code (48 atoms): 69 s on 16 vCPUs (Intel Xeon).", "rev-vdW-DF2 single point on a slab in our DFT code, with a search for lower electronic states, 3 runs (48 to 55 atoms): 25 to 254 s each on 16 vCPUs (Intel Xeon).", "r²SCAN+rVV10 single point on a slab in our DFT code, with a search for lower electronic states, 2 runs (48 to 55 atoms): 90 to 224 s each on 16 vCPUs (AMD EPYC, Intel Xeon).", "optB88-vdW single point on a slab in our DFT code, with a search for lower electronic states, 2 runs (48 to 55 atoms): 50 to 77 s each on 16 vCPUs (AMD EPYC, Intel Xeon).", "RPBE single point on a slab in our DFT code, with a search for lower electronic states, 2 runs (48 to 55 atoms): 24 to 118 s each on 16 vCPUs (AMD EPYC, Intel Xeon).", "searches for saddles and their ends with a learned potential, and not DFT (55 atoms): 29 s on one shared H100.", "rev-vdW-DF2 force constants of an adsorbate by finite differences in our DFT code, 2 runs (55 atoms): 246 to 380 s each on 16 vCPUs (AMD EPYC)."]}